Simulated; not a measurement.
{"formula": "CeS3", "space_group": "P2_1/m", "property": "relaxed structure and formation energy", "method": {"name": "r²SCAN+rVV10", "program": "dft", "known_error": "On layered crystals in our tests, it missed measured formation enthalpies by 0.08 eV per atom and volumes by 1.9% on average. Its competing phases and elements may have used any of our builds. Put on one zero, their energies agreed within 0.13 meV per atom in nine of ten, but about one magnetic run in fifty ended in another state."}, "notes": ["The hull is built from a list of measured and predicted phases of these elements, in the same method. Most of those were relaxed by a learned potential and then loosely by DFT, which in a few left the potential's cell as it was.", "A label such as S1 counts that element's sites, in the structure's order.", "The formation energy is relative to fcc Ce and orthorhombic S₈.", "r²SCAN leaves the 4f electron of trivalent Ce at the Fermi level, which can make an insulator a metal. A partly filled 4f shell has several states in r²SCAN, and a calculation can end in one that is up to 0.1 eV per atom above the lowest."], "caution": "Some of these results are doubtful; see the notes after them.", "values": {"formation_energy_eV_per_atom": -1.565, "energy_above_hull_meV_per_atom": 0, "cohesive_energy_eV_per_atom": 4.96, "band_gap_eV": 0.88, "gap_is_direct": false, "least_direct_gap_eV": 0.9, "density_g_per_cm3": 4.03, "volume_Å3_per_atom": 24.34, "magnetic_order": "none", "dimensions_of_bonding": 2, "is_polar": false, "nearest_neighbours_Å": {"S–S": 2.05, "Ce–S": 2.78}, "neighbours": {"Ce": "8 S at 2.78 to 2.84 Å", "S1": "1 S at 2.05 Å and 2 Ce at 2.80 Å", "S2": "4 Ce (2 at 2.79, 1 at 2.83 and 1 at 2.84 Å)", "S3": "1 S at 2.05 Å and 2 Ce at 2.78 Å"}, "lowest_mixture_of_other_formulas": [{"formula": "CeS2", "space_group": "P2_1/c", "share_of_atoms": 0.75, "formation_energy_eV_per_atom": -2.07, "structure_is_from": "the Materials Project"}, {"formula": "S", "share_of_atoms": 0.25}], "energy_above_that_mixture_meV_per_atom": -13}, "structure": {"cell": {"a": 5.428, "b": 4.048, "c": 8.933, "beta": 97.28}, "sites": [["Ce", "2e", 0.2177, 0.25, 0.346], ["S", "2e", 0.6407, 0.25, 0.8421], ["S", "2e", 0.7356, 0.25, 0.4365], ["S", "2e", 1.0168, 0.25, 0.8322]], "relaxed_in": "r²SCAN+rVV10", "before_relaxation": {"source": "a calculated one from the Alexandria database", "space_group": "P2_1/m", "cell": {"a": 5.49, "b": 4.074, "c": 9.482, "beta": 95}, "sites": [["Ce", "2e", 0.2284, 0.25, 0.3565], ["S", "2e", 0.611, 0.25, 0.8162], ["S", "2e", 0.7408, 0.25, 0.44], ["S", "2e", 0.9852, 0.25, 0.8157]]}}, "notes_on_the_results": {"notes": ["DFT reaches this structure both by itself and after a learned potential has taken the relaxation's first steps. No distortion of lower symmetry was looked for, except any that an order of spins or orbitals brings, so the crystal may be unstable against one.", "Through its 8 S, Ce shares faces with 2 Ce, edges with 4 Ce, and corners with 2 Ce.", "The strongest bonds, judged by their lengths, form layers, and the shortest contact between those is S–S at 3.64 Å.", "Another structure of this formula, one from Alexandria in space group Cmcm, lies 6 meV per atom above the crystal.", "No moments survive from a start with parallel spins.", "The band gap is indirect, from a point near k = (0, 0.17, 0.25) to a point near k = (0, 0.31, 0.04). At their nearest, the two edges' k-points lie 0.26 Å⁻¹ apart. The least direct gap lies at a point near k = (0, 0.24, 0.44). Here k is in the reciprocal axes of the conventional cell.", "At its size, the gap in r²SCAN+rVV10 is typically 20 to 40% too narrow, by our tests, and can be under half the real one.", "Its Ce comes out tetravalent, with no moment, which is doubtful in a compound without N, O, F or Cl: in our tests Ce was trivalent in all 30 such compounds that had a gap and a measured structure, though most of their formulas ask for that. So the real crystal, if it exists, may have moments on Ce, and then a narrower gap or none, whatever the method's usual error."]}, "run_times": {"relaxation_and_ground_state": ["The learned potential PET-MAD, first guess at the structure, which DFT may not use (8 atoms): 11 s on 4 vCPUs (AMD EPYC).", "r²SCAN+rVV10 single point, 2 runs (8 atoms, 48 k-points, spin-polarised): 14 to 15 s each on 4 vCPUs (Intel Xeon).", "r²SCAN+rVV10 single point, 2 runs (8 atoms, 256 k-points): 6 to 9 s each on 16 vCPUs (Intel Xeon).", "r²SCAN+rVV10 relaxation, 3 runs (8 atoms): from 7 s (108 k-points, 2 steps) to 11 s (210 k-points, 2 steps) on 16 vCPUs (Intel Xeon), summing to 28 s.", "r²SCAN+rVV10 relaxation, 2 runs (8 atoms, 48 k-points): 14 s (4 steps) and 18 s (6 steps) on 4 vCPUs (Intel Xeon).", "r²SCAN+rVV10 single point with band energies (8 atoms, 120 k-points, bands at 192 k-points): 13 s on 16 vCPUs (Intel Xeon).", "r²SCAN+rVV10 single point with band energies, 2 runs (8 atoms, 120 k-points): 15 s (bands at 15 k-points) and 17 s (bands at 32 k-points) on 4 vCPUs (Intel Xeon).", "Together these used 22 vCPU-minutes."]}}